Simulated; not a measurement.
{"formula": "BaZnF4", "space_group": "Cmc2_1", "property": "the electronic and static permittivities, Born charges and optical vibrations at Γ", "method": {"name": "the dielectric response, starting from the crystal as relaxed in BLYP", "program": "our DFT code", "run_in": "BLYP", "as_run": ["Our DFT code calculated the response to a field and the vibrations at Γ by perturbation theory in BLYP, for the relaxed crystal."], "by_quantity": ["birefringence: BLYP, of the electrons alone, at long wavelengths; in size", "refractive index: BLYP, of the electrons alone, at long wavelengths"], "in_general": "Perturbation theory gives the electronic permittivity and, except in most magnets, the Born charges. Where it can't take the ground state's functional, another stands in. Harmonic vibrations give the ions' part. Against measurements, r²SCAN's electronic permittivity was typically 5% off (HSE06's 2%), at worst 31% high or 66% low, and the top frequency 3%. Across 120 crystals, r²SCAN's static permittivity was typically 4% off below 20, and 21% above. Our DFT code gives the electrons' response and force constants. A repeat uses VASP. Our own scripts take slopes where runs give only forces or Berry phases, impose symmetry and sum rules, find the modes, and apply Gonze and Lee's formulas."}, "notes": ["Our DFT code calculated the response to a field and the vibrations at Γ by perturbation theory in BLYP, for the relaxed crystal."], "structure": {"cell": {"a": 4.256, "b": 15.124, "c": 6.041}, "sites": [["Ba", "4a", 0, 0.1515, 0], ["Zn", "4a", 0, 0.4155, 0.0442], ["F", "4a", 0, 0.0788, 0.5698], ["F", "4a", 0, 0.3026, 0.2362], ["F", "4a", 0, 0.3375, 0.7722], ["F", "4a", 0, 0.4684, 0.3825]], "relaxed_in": "BLYP", "starting_structure": "a measured one from the Crystallography Open Database"}, "values": {"electronic_permittivity": 2.43, "static_permittivity": 14.5, "refractive_index": 1.558, "birefringence": 0.038, "lowest_optical_vibration_at_Γ_in_cm⁻¹": 46, "highest_vibration_at_Γ_without_the_longitudinal_shift_in_cm⁻¹": 428, "highest_vibration_at_Γ_with_the_longitudinal_shift_in_cm⁻¹": 444}, "notes_on_the_results": {"notes": ["Electronic permittivity ε∞, with the ions held: 2.48 along a, 2.37 along b and 2.44 along c, with a mean of 2.43. Well below the gap and above the vibrations, the mean gives a refractive index of 1.558, and the birefringence is 0.038.", "Born charges in e, as means over directions: Ba +2.61 (principal values +2.28, +2.75 and +2.80), Zn +2.29, F1 −1.22 (principal values −1.75, −1.11 and −0.81), F2 −1.25, F3 −1.23 (principal values −1.47, −1.22 and −0.99), F4 −1.21 (principal values −1.60, −1.01 and −1.01). For a shift and a field along c they are +2.62, +2.33, −1.06, −1.21, −1.43 and −1.26.", "Static permittivity, with the ions free and the cell held: 11.5 along a, 20.3 along b and 11.5 along c, with a mean of 14.5. Of the 12.0 that the ions add to the mean, 4.34 comes from the vibration at 46 cm⁻¹ (kinetic energy 56% Ba and 34% F), 1.83 from that at 156 cm⁻¹ (70% F and 29% Zn) and 1.51 from that at 122 cm⁻¹ (48% F, 30% Ba and 22% Zn). The polar vibrations' mean frequency, weighted by what each adds and taken over inverse squares, is 69 cm⁻¹.", "Optical vibrations at Γ, without the longitudinal shift, run from 46 to 428 cm⁻¹, and number 33. The lowest one's kinetic energy is 56% Ba and 34% F, and the highest one's 95% F. With the field that a long polar wave brings, the highest frequency in any direction is 444 cm⁻¹, and that vibration's kinetic energy is 85% F and 15% Zn."]}, "run_times": {"this_calculation": ["Our DFT code, BLYP DFPT Γ-point phonons, permittivity and Born charges with their ground state (12 atoms, 48 k-points): 57 s on 16 vCPUs (AMD EPYC)."]}}